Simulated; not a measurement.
{"formula": "K4CuAgAs2", "space_group": "C2/m", "property": "effective masses", "method": {"name": "r²SCAN+rVV10 without spin–orbit coupling or phonons, as the bare bands' conductivity masses, averaged over each edge's carriers at 300 K", "program": "The DFT code and BoltzTraP2 26.3.1", "known_error": "In our tests against HSE06 with spin–orbit coupling, r²SCAN's mean masses were 8% off for the electrons of 12 semiconductors and 13% off for the holes of nine, which were mostly too light."}, "notes": ["A carrier's mass is the harmonic mean over directions.", "The distance to the next band is the least at one k-point, among the states within 0.1 eV of the edge.", "Coordinates of k are in the reciprocal axes of the conventional cell.", "The remaining notes are on the crystal's structure and ground state.", "The gap in r²SCAN+rVV10 is typically 20 to 30% too narrow, by our tests."], "values": {"electron_mass_mₑ": 0.43, "electron_masses_by_direction_mₑ": {"at 5° from c": 0.21, "along b": 0.74, "at 5° from the normal to the bc plane": 1.1}, "electron_density_of_states_mass_mₑ": 0.55, "effective_density_of_conduction_states_at_300_K_per_cm3": 1e+19, "conduction_bottom_at": "Γ", "distance_to_the_next_conduction_band_eV": 0.17, "hole_mass_mₑ": 2.9, "hole_masses_by_direction_mₑ": {"at 10° from [101]": 2.1, "at 6° from [10−1]": 3.2, "along b": 4.1}, "hole_density_of_states_mass_mₑ": 2.8, "effective_density_of_valence_states_at_300_K_per_cm3": 1.1e+20, "valence_top_at": "zone-boundary point k = (0, 1, 0)", "distance_to_the_next_valence_band_eV": 0.23}, "structure": {"cell": {"a": 7.716, "b": 9.914, "c": 5.857, "beta": 92.03}, "sites": [["K", "8j", 0.1427, 0.3296, 0.2505], ["Cu", "2a", 0, 0, 0], ["Ag", "2c", 0, 0, 0.5], ["As", "4i", 0.2505, 0, 0.2337]], "relaxed_in": "r²SCAN+rVV10", "starting_structure": "a calculated one from the Open Quantum Materials Database"}, "ground_state": {"method": "r²SCAN+rVV10", "program": "dft", "energy_above_hull_meV_per_atom": 1, "magnetic_order": "none"}, "run_times": {"this_property": ["r²SCAN+rVV10 single point with band energies, 5 runs (8 atoms, 48 k-points): from 5 s (bands at 72 k-points) to 13 s (bands at 320 k-points) on 16 vCPUs, summing to 44 s.", "r²SCAN+rVV10 single point with band energies (8 atoms, 48 k-points, bands at 13 k-points): 6 s on 4 vCPUs (AMD EPYC).", "BoltzTraP2, band interpolation and Boltzmann transport (8 atoms, 6 bands, 605 irreducible k-points): 56 s on 4 vCPUs (AMD EPYC).", "Together these used 16 vCPU-minutes."]}}